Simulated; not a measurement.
{"formula": "Cs2Hg3S4", "space_group": "Ibam", "property": "relaxed structure and ground state", "method": {"name": "vdW-DF3-opt2", "program": "VASP 6.6.1", "in_general": "The crystal is relaxed with density functional theory in VASP, a plane-wave PAW code, using vdW-DF3-opt2, a nonlocal van der Waals functional, with spin. DFT starts from a learned potential's guess (PET-MAD or PET-OMat) where that lies near the starting structure, and from the starting structure too where the guess goes far. A few collinear magnetic orders are tried wherever a moment survives, and the relaxation keeps the starting symmetry unless such an order lowers it. All this is at 0 K, for perfectly ordered crystals, without zero-point energy, spin–orbit coupling or a Hubbard U. VASP gives the energies, forces and stresses, and our own optimiser moves the atoms and the cell, with the stress corrected for the finite cutoff."}, "values": {"volume_Å3_per_atom": 29.18, "density_g_per_cm3": 6.3, "formation_energy_eV_per_atom": -0.647, "band_gap_eV": 1.72, "least_direct_gap_eV": 1.74, "magnetic_order": "none"}, "structure": {"cell": {"a": 6.269, "b": 11.723, "c": 14.292}, "sites": [["Cs", "8j", 0.2402, 0.3801, 0], ["Hg", "4a", 0, 0, 0.25], ["Hg", "8g", 0, 0.3425, 0.25], ["S", "16k", 0.2213, 0.1327, 0.1396]], "relaxed_in": "vdW-DF3-opt2", "starting_structure": "a measured one from the Crystallography Open Database", "before_relaxation": {"space_group": "Ibam", "cell": {"a": 6.278, "b": 11.601, "c": 14.431}, "sites": [["Cs", "8j", 0.2418, 0.3788, 0], ["Hg", "4a", 0, 0, 0.25], ["Hg", "8g", 0, 0.3402, 0.25], ["S", "16k", 0.2205, 0.1316, 0.143]]}}, "measured": ["Measured at 293 K: a = 6.278 Å, b = 11.601 Å and c = 14.431 Å (Islam et al., Chemistry of Materials, 2014; COD 4002165). The relaxed volume is 0.1% smaller. In the measured cell, the relaxed fractional coordinates put every atom within 0.06 Å of its measured place."], "notes_on_the_results": {"notes": ["Relaxed Cs₂Hg₃S₄: space group Ibam, 18 atoms in the primitive cell, 29.18 Å³ per atom, 6.30 g/cm³", "Neighbours: Cs has 8 S at 3.52 to 3.82 Å [CsS₈ cube]. Hg1 has 4 S at 2.61 Å [HgS₄ tetrahedron, angles 106 to 116°]. Hg2 has 4 S (2 at 2.37 and 2 at 3.23 Å, the nearest two 166° apart) [HgS₄, with angles of 81, 95, 96 and 166°]. S has 3 Hg (1 at 2.37, 1 at 2.61 and 1 at 3.23 Å, the nearest two 94° apart) and 4 Cs at 3.52 to 3.82 Å. The shortest Hg–Hg distance is 3.64 Å and Cs–Hg 3.90 Å.", "Formation energy: −0.647 eV per atom, from bcc Cs (space group Im-3m), bcc Hg (space group Im-3m; vdW-DF3-opt2 puts this form 17 meV per atom lower than α-Hg) and orthorhombic S₈ (space group Fddd).", "Magnetism: no moments survive from a start with parallel spins.", "Band gap (vdW-DF3-opt2): 1.72 eV, indirect, from a point near k = (0, 0.29, 0) to Γ. At their nearest, the two edges' k-points lie 0.16 Å⁻¹ apart. The least direct gap is 1.74 eV, at Γ. Here k is in the reciprocal axes of the conventional cell."]}, "run_times": {"this_calculation": ["VASP, vdW-DF3-opt2 single point, 2 runs (18 atoms): 92 s (12 k-points, spin-polarised, light settings) and 2.4 min (45 k-points) on 32 vCPUs.", "The learned potential PET-OMat, finite-difference Hessian to precondition DFT's relaxation (18 atoms): 9 s on 4 vCPUs (AMD EPYC).", "VASP, vdW-DF3-opt2 relaxation (18 atoms, 12 k-points, 4 steps): 5.1 min on 32 vCPUs (AMD EPYC).", "VASP, vdW-DF3-opt2 single point with band energies (18 atoms, 24 k-points, bands at 70 k-points): 5.3 min on 32 vCPUs (AMD EPYC).", "Together these used 7.7 vCPU-hours."]}}